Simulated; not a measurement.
{"step": "SiCl* → Cl* + Si*", "covered_by": "Si*, 6 in the cell, or 4.8 a nm²", "face": "tetragonal MoSi₂(112)", "about": "Part of a network of reactions for the thermal atomic layer deposition of MoSi2 on itself. The slab was cut from the crystal at rev-vdW-DF2's lattice (a = 3.215, c = 7.867 Å), and is 8.3 Å thick, with its lowest 57% of atoms held and Si outermost. In rev-vdW-DF2 it had the lowest surface energy of 19 endings of 9 low-index faces that aren't polar, each in its smallest cell, at chemical potentials midway between those of the film's equilibria with its two neighbouring solids. In rev-vdW-DF2's tests of this slab with Cl, CO and an adatom, a finer k-mesh than the energies' moved an energy of adsorption by up to 0.02 eV (1.8%), a wider cell (where the site was the same) by 0.03 eV (2.3%), and more held layers by 0.09 eV (7.4%), where the percentages are of those energies' mean size. Its outer atoms shift off their symmetric places, in patterns that lie within 0.02 eV a cell of one another. The film is taken to be this form of the crystal, though it may grow in another, or be amorphous.", "method": "Plane-wave PAW DFT in our DFT code. rev-vdW-DF2 made the structures and vibrations, from starts that learned potentials proposed, and r²SCAN+rVV10, optB88-vdW and RPBE are single points on those structures. optB88-vdW is close kin to rev-vdW-DF2, so their agreement shows little. RPBE has no dispersion, so it binds large fragments too weakly, to the slab and to each other. A star marks what is adsorbed. Energies are electronic, with no zero-point energy unless they say so. PET-MAD ran with D3 dispersion. The slab is Mo24Si60, with its lowest 48 atoms held, in a cell of 1.24 nm² by 25 Å, with a dipole correction. Its k-mesh is 2×2 shifted for structures and 3×3 for energies, which are extrapolated from a Gaussian smearing of 0.2 eV. Each energy had a search for lower electronic states. rev-vdW-DF2's also tested for a magnet, and the other methods have spin only where it found one. In a bond or a structure the slab's atoms are marked (s) and the layer's (l), and z is from the slab's highest atom under the layer alone. Atoms count as bonded within 1.22 times the sum of their covalent radii plus 0.1 Å, and hollows of different stacking aren't told apart. Wavenumbers are with the slab held still, so by the reduced mass the stretch of a bond to one of its atoms is too low, by up to about half where that atom is much the lighter. The layer is held still too, so the stretch of a heavy atom's bond to one of its light atoms can be several times too low. The layer serves as the surface. Its atoms stay near their places in the lowest arrangement found in which all touch the slab, and none of the slab's moves by over about 1.8 Å. Each energy is taken against that layer alone. Whatever the equation names is added to the whole layer. Whether such a layer would form, or last at a process's temperature, isn't tested here. Each reactant and product is at its lowest found, in a cell of its own with the whole layer.", "the_layer_alone_in_rev-vdW-DF2": {"copies_by_their_bonds": {"Si to 5 Si": 2, "Si to 1 Mo and 4 Si": 2, "Si to 1 Mo and 2 Si": 2}, "contacts_of_bonding_length_between_copies": {"Si–Si": 2}, "it_rebuilds_the_face": "It moves atoms of the slab by up to about 1.3 Å."}, "search": "The learned potential PET-MAD began 18 scans and 40 guesses with the bonds half made, and refined the lowest. Another search began from a low pose of SiCl* that DFT had relaxed, and DFT also tried pulling that apart. DFT tried only the lowest few paths, and a lower one may exist. Moves between sites are taken to be faster than the step.", "known_errors": ["Against 15 barriers of small molecules on Ru, Rh, Ir and NiAl, derived from measurements (three are those of functionals that match molecular beams, one of them RPBE), the mean absolute error was 0.41 eV (46% of the mean size) in rev-vdW-DF2, 0.50 (55%) in r²SCAN+rVV10, 0.35 (39%) in optB88-vdW and 0.16 (18%) in RPBE. On average rev-vdW-DF2 put the 7 from the gas 0.56 eV (77%) too low, the 5 splittings on the surface 0.29 eV (31%) too low and the 3 recombinations 0.28 eV (22%) too high. In rev-vdW-DF2, 29 differences between them of over 0.2 eV (0.87 on average) were 58% off, and 86% had the right sign. So rev-vdW-DF2 missed our pass mark (0.2 eV and 25%, with differences under 50% off and 85% right in sign). RPBE met it. Trends between faces are barely tested. No measured case had a halogen, a precursor or a large ligand, or was on Mo or a silicide.", "That check is of clean faces. Among spectators only two values were checked, water's binding among O on Ru and CO's barrier to burning among O on Rh (with 0.44 of a layer, against the measured 0.5), and the mean absolute error was 0.18 eV (20% of the mean size) in rev-vdW-DF2, 0.33 (37%) in r²SCAN+rVV10, 0.18 (21%) in optB88-vdW and 0.27 (30%) in RPBE. These are too few for a pass.", "A lower arrangement may exist. A fragment that is no step's reactant has seldom had such a start.", "Of 161 random states and tops on covered faces, a search twice as long from another seed found one lower by over 0.1 eV for 29 (18%), by 1.12 eV at most, and only a higher one for 25. It found one for 1 of the 2 that had none.", "In 14 random cases with no spin in the narrower cells, VASP's r²SCAN+rVV10 gave the saddles' heights over their two ends within 0.008 eV of this program's on average (1.0% of their mean size), and 0.04 eV at worst."], "outcome": "The top is a saddle that was converged on DFT's forces, with a negative curvature along its mode. DFT relaxations from its two sides gave the structures before and after it. Those could stop at 0.05 eV/Å, so either may be a shelf and no true minimum.", "top_above_the_reactants_eV": {"covered": {"r²SCAN+rVV10": 1.23, "optB88-vdW": 0.98, "RPBE": 1.19}, "clean": {"rev-vdW-DF2": 0.3, "r²SCAN+rVV10": 0.52, "optB88-vdW": 0.23, "RPBE": 0.35}}, "top_above_the_products_eV": {"covered": {"r²SCAN+rVV10": 1.21, "optB88-vdW": 1.06, "RPBE": 1.25}, "clean": {"rev-vdW-DF2": 0.89, "r²SCAN+rVV10": 1.07, "optB88-vdW": 0.84, "RPBE": 0.97}}, "reaction_energy_eV": {"covered": {"rev-vdW-DF2": -0.13, "r²SCAN+rVV10": 0.03, "optB88-vdW": -0.09, "RPBE": -0.06, "range": "0.16 eV, of values near zero (0.16 eV without RPBE)", "signs": "too near zero to tell"}, "clean": {"rev-vdW-DF2": -0.59, "r²SCAN+rVV10": -0.56, "optB88-vdW": -0.61, "RPBE": -0.62}}, "rise_of_the_top_from_the_clean_face_eV": {"r²SCAN+rVV10": 0.16, "optB88-vdW": 0.26, "RPBE": 0.44, "signs": "agree"}, "rates": {"about": "By transition-state theory, at kT/h over the highest in free energy of the top and the two sides, with no tunnelling, diffusion or count of equivalent paths. Where two fragments meet, a constant is per site, and is to be multiplied by both coverages. The adsorbate's atoms vibrate harmonically on a rigid slab, with imaginary modes and those under 50 cm⁻¹ raised to that, which understates the entropy of what is loosely bound. They leave out the layer's own vibrations and the entropy of its arrangements.", "°C": [200, 300, 400], "forward": {"rev-vdW-DF2_zero_point_change_to_the_top_eV": -0.03, "rev-vdW-DF2_prefactor_over_the_top_at_300_°C_per_s": "3.8e+12", "log10_rate_constant_per_s": {"rev-vdW-DF2": [2.2, 4.1, 5.4], "r²SCAN+rVV10": [-0.3, 2.0, 3.6], "optB88-vdW": [2.4, 4.2, 5.5], "RPBE": [0.1, 2.3, 3.9], "range": [2.7, 2.2, 1.9], "range_without_RPBE": [2.7, 2.2, 1.9]}}, "backward": {"rev-vdW-DF2_zero_point_change_to_the_top_eV": -0.01, "rev-vdW-DF2_prefactor_over_the_top_at_300_°C_per_s": "2.4e+12", "log10_rate_constant_per_s": {"rev-vdW-DF2": [0.4, 2.5, 4.0], "r²SCAN+rVV10": [-0.4, 1.8, 3.4], "optB88-vdW": [1.1, 3.1, 4.5], "RPBE": [-0.9, 1.5, 3.1], "range": [2.0, 1.6, 1.4], "range_without_RPBE": [1.5, 1.3, 1.1]}}}, "in_rev-vdW-DF2": {"apart": {"SiCl*": "Si to 1 Mo and 3 Si", "Cl*": "Cl to 1 Si", "Si*": "Si to 1 Mo and 5 Si"}, "along_the_path": {"before": {"eV_against_the_top_on_the_structures_mesh": -0.59, "parting_Si1–Cl2_Å": 2.1, "bonded": "Si to 1 Mo and 3 Si"}, "top": {"eV_against_the_top_on_the_structures_mesh": 0.0, "parting_Si1–Cl2_Å": 2.58, "bonded": "Si to 1 Mo and 3 Si; Cl to 1 Si"}, "after": {"eV_against_the_top_on_the_structures_mesh": -1.03, "parting_Si1–Cl2_Å": 4.77, "bonded": "Si to 2 Mo and 5 Si; Cl to 1 Si"}}, "at_the_top": {"bonds_to_the_slab_Å": {"Si1–Si(l)": [2.42, 2.58], "Si1–Si(s)": [2.45], "Si1–Mo(s)": [2.55], "Cl2–Si(s)": [2.54]}, "own_bonds_Å": {"Si1–Cl2": 2.58}, "bader_charge_e": -0.41, "bader_charges_e": {"Si1": 0.2, "Cl2": -0.61}, "work_function_eV": {"the_layer_alone": 4.69, "with_it": 4.82}, "wavenumbers_cm-1": "153i 101 116 188 273 298", "structure_Å": "Si1 0.00 0.00 0.08; Cl2 1.74 1.27 1.50; Mo(s) 1.30 0.64 -2.02; Si(s) -0.72 -2.28 0.62; Si(l) -1.60 1.81 -0.09; Si(l) 1.95 -1.62 -0.40; Si(s) 2.82 2.28 -0.57"}}, "notes": ["The equation's Si* is a further atom on the whole layer, which is often bound more weakly than the layer's own, and its coverage isn't the layer's.", "On the clean face, the saddle's mode hardly changes the reacting Si–Cl distance, so it's mainly another motion, such as a turn, a slide or an approach to the slab."], "doubts": ["Some of these results are doubtful; see the notes after them."], "notes_on_the_results": {"doubts": ["SiCl* on the clean face moves distant atoms of the slab by up to 0.44 Å, so its energy may include a change of the face itself.", "In rev-vdW-DF2 2 of 4 starts of Cl* didn't stay as they were. The lowest of those moved an atom of the surface by 1.6 Å, 0.20 eV above the given state.", "In rev-vdW-DF2 1 of 5 starts of Si* didn't stay as they were. The lowest of those moved an atom of the surface by 1.7 Å, 0.16 eV below the given state, which may be short-lived.", "The top moves an atom of the slab or the layer by 1.23 Å, so it doesn't simply lie on the face as that was cut."]}, "run_times": ["a search for a fragment's layers with the learned potential PET-MAD (113 atoms): 2,237 s on 16 vCPUs (AMD EPYC).", "anneals by molecular dynamics, and relaxations with a learned potential, and not DFT (90 atoms): 130 s on one shared H100.", "relaxations with a learned potential, and not DFT (90 atoms): 1 s on one shared H100.", "rev-vdW-DF2 relaxation of a slab in our DFT code, 5 runs (90 atoms): 49 to 120 s each on 16 vCPUs (AMD EPYC, Intel Xeon).", "rev-vdW-DF2 single point on a slab in our DFT code, with a search for lower electronic states, 3 runs (90 to 92 atoms): 27 to 187 s each on 16 vCPUs (AMD EPYC, Intel Xeon).", "a search for a fragment's poses with the learned potential PET-MAD (92 atoms): 220 s on 16 vCPUs (Intel Xeon).", "a search for a step's saddles with the learned potential PET-MAD, 2 runs (92 atoms): 970 to 1,369 s each on 16 vCPUs (AMD EPYC, Intel Xeon).", "rev-vdW-DF2 search for a saddle and its ends in our DFT code, with the learned potential PET-MAD choosing the steps, 3 runs (92 atoms): 806 to 2,504 s each on 16 vCPUs (AMD EPYC).", "r²SCAN+rVV10 single point on a slab in our DFT code, with a search for lower electronic states, 2 runs (90 to 92 atoms): 81 to 113 s each on 16 vCPUs (AMD EPYC).", "optB88-vdW single point on a slab in our DFT code, with a search for lower electronic states, 2 runs (90 to 92 atoms): 35 to 40 s each on 16 vCPUs (AMD EPYC).", "RPBE single point on a slab in our DFT code, with a search for lower electronic states, 2 runs (90 to 92 atoms): 41 to 64 s each on 16 vCPUs (AMD EPYC, Intel Xeon).", "rev-vdW-DF2 force constants of an adsorbate by finite differences in our DFT code (92 atoms): 128 s on 16 vCPUs (AMD EPYC)."]}